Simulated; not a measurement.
{"formula": "C28H30N4O2S2", "space_group": "P-1", "property": "orbital make-up of the electronic states", "method": {"name": "r²SCAN+rVV10, with Löwdin's projections of the states", "program": "our DFT code", "known_error": "In our tests on 61 crystals, our DFT code and VASP agreed within 0.05 eV on a centre and 1 point on a share nine times in ten, but another choice of orbitals often changes a share by 10 to 60% of itself, and typically moves a centre by 0.1 eV, or by 0.3 for an early metal's d and 0.7 for a metal's p."}, "notes": ["Our DFT code projects the states on free atoms' orbitals, made orthogonal by Löwdin's method, and our own script averages over energy, so counts and shares are approximate.", "A shell's centre is the mean energy of the middle 80% of its filled states, over all its element's atoms, and its marks are the means around their 10% and 90% points. Its count includes its share of the bonds, so a formally empty shell has one too.", "What a shell has below the lowest energy that is counted, as in the 2s bands of N, O and F, is left out, so its count can be short.", "Energies are from the valence-band top, and states are counted down to −12 eV. A shell may have gaps between its marks, so its centre is a mean and needn't be a level. Weight in a distant band can pull a mark far out, and the centre too.", "The shares of the highest filled and the lowest empty state are means over any states that are degenerate with them. Those within 0.3 eV can differ, since a flatter band nearby can outweigh that state.", "The rest of the states lies in shells that aren't named, such as most elements' outer s, or in no orbital, as between the atoms."], "caution": "The crystal's structure or ground state is in some doubt; see the notes after the results.", "values": {"filled_shells": {"C 2p": {"electrons_per_atom": 2.7, "centre_eV": -5.48, "lower_mark_eV": -9.4, "upper_mark_eV": -2.1}, "H 1s": {"electrons_per_atom": 0.7, "centre_eV": -5.96, "lower_mark_eV": -9.7, "upper_mark_eV": -3.2}, "O 2p": {"electrons_per_atom": 4.7, "centre_eV": -3.71, "lower_mark_eV": -7.6, "upper_mark_eV": -1.3}, "N 2p": {"electrons_per_atom": 3.2, "centre_eV": -5.66, "lower_mark_eV": -9.7, "upper_mark_eV": -1.2}, "S 3p": {"electrons_per_atom": 4.3, "centre_eV": -1.71, "lower_mark_eV": -5.3, "upper_mark_eV": -0.2}}, "shares_within_0.3_eV_of_the_valence_band_top_percent": {"S 3p": 51, "C 2p": 41, "N 2p": 6, "O 2p": 1, "the rest": 1}, "shares_within_0.3_eV_of_the_conduction_band_bottom_percent": {"C 2p": 70, "S 3p": 26, "N 2p": 1, "the rest": 2}, "shares_of_the_highest_filled_state_percent": {"S 3p": 49, "C 2p": 46, "N 2p": 4, "the rest": 1}, "shares_of_the_lowest_empty_state_percent": {"C 2p": 71, "S 3p": 25, "N 2p": 1, "the rest": 2}}, "structure": {"cell": {"a": 7.235, "b": 9.109, "c": 9.824, "alpha": 96.84, "beta": 109.46, "gamma": 92.32}, "sites": [["C", "2i", 0.0117, 0.363, 0.1134], ["C", "2i", 0.0498, 0.502, 0.0768], ["C", "2i", 0.0636, 0.1503, 0.2539], ["C", "2i", 0.0699, 0.3042, 0.2508], ["C", "2i", 0.1184, 0.0954, 0.3861], ["C", "2i", 0.1314, 0.401, 0.3829], ["C", "2i", 0.1526, 0.6457, 0.1335], ["C", "2i", 0.1787, 0.1923, 0.5165], ["C", "2i", 0.1844, 0.3449, 0.5144], ["C", "2i", 0.3256, 0.2679, 0.9184], ["C", "2i", 0.398, 0.1, 0.1031], ["C", "2i", 0.409, 0.734, 0.6831], ["C", "2i", 0.4555, 0.6559, 0.8196], ["C", "2i", 0.4623, 0.8988, 0.7436], ["H", "2i", 0.0184, 0.0735, 0.1535], ["H", "2i", 0.1179, 0.9765, 0.3872], ["H", "2i", 0.1393, 0.5198, 0.3814], ["H", "2i", 0.1745, 0.8258, 0.0215], ["H", "2i", 0.2025, 0.1859, 0.859], ["H", "2i", 0.2239, 0.1487, 0.6194], ["H", "2i", 0.2317, 0.4204, 0.6158], ["H", "2i", 0.2557, 0.7104, 0.6129], ["H", "2i", 0.2727, 0.3783, 0.9183], ["H", "2i", 0.3242, 0.6308, 0.8478], ["H", "2i", 0.3351, 0.9535, 0.755], ["H", "2i", 0.4359, 0.2623, 0.8641], ["H", "2i", 0.4731, 0.0369, 0.3186], ["H", "2i", 0.4755, 0.4475, 0.1916], ["H", "2i", 0.4996, 0.3039, 0.3805], ["O", "2i", 0.2937, 0.993, 0.0195], ["N", "2i", 0.1065, 0.7216, 0.0134], ["N", "2i", 0.4081, 0.2368, 0.0661], ["S", "2i", 0.3022, 0.7232, 0.2975]], "relaxed_in": "r²SCAN+rVV10", "starting_structure": "a measured one from the Crystallography Open Database"}, "ground_state": {"method": "r²SCAN+rVV10", "program": "our DFT code", "energy_above_hull_meV_per_atom": 159, "magnetic_order": "none"}, "notes_on_the_results": {"notes": ["The remaining notes are on the crystal's structure and ground state.", "Its volume ends 5% smaller than in the measured structure from which it began. The calculation leaves out thermal and zero-point expansion.", "In our tests on crystals of molecules, so narrow a gap in r²SCAN+rVV10 was typically 25 to 40% narrower than HSE06's, which may itself be too narrow."]}, "run_times": {"this_property": ["Our DFT code, r²SCAN+rVV10 single point with density of states (66 atoms, 36 k-points, 288-point k-mesh for the density of states): 2.3 min on 16 vCPUs (AMD EPYC)."]}}